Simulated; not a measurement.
{"formula": "AlMo4Se8", "space_group": "F-43m", "property": "relaxed structure and formation energy", "method": {"name": "r²SCAN", "program": "dft", "known_error": "On compounds other than oxides and halides in our tests, it missed measured formation enthalpies by 0.06 eV per atom and volumes by 1.6% on average. Its competing phases and elements may have used any of our builds. Put on one zero, their energies agreed within 0.13 meV per atom in nine of ten, but about one magnetic run in fifty ended in another state."}, "notes": ["A learned potential took the relaxation's first steps, and DFT finished it. No distortion of lower symmetry was looked for, except any that an order of spins or orbitals brings, so the crystal may be unstable against one.", "The hull is built from a list of measured and predicted phases of these elements, in the same method. Most of those were relaxed by a learned potential and then loosely by DFT, which in a few left the potential's cell as it was.", "In our tests the cohesive energies of 22 transition metals missed by 0.4 eV per atom on average, and a compound carries its elements' errors in proportion.", "A label such as Se1 counts that element's sites, in the structure's order.", "The formation energy is relative to fcc Al, bcc Mo and trigonal Se.", "Our list of phases has no other structure of this formula, so none was compared.", "r²SCAN can choose the wrong magnetic order, or give one to a crystal that really has none."], "caution": "Some of these results are doubtful; see the notes after them.", "values": {"formation_energy_eV_per_atom": -0.75, "energy_above_hull_meV_per_atom": 8, "cohesive_energy_eV_per_atom": 4.31, "band_gap_eV": 0.29, "gap_is_direct": false, "least_direct_gap_eV": 0.32, "density_g_per_cm3": 6.43, "volume_Å3_per_atom": 20.72, "magnetic_order": "ferromagnetic", "kind_of_order_is_decided_in_this_method": false, "net_moment_μB_per_formula_unit": 1.0, "dimensions_of_bonding": 3, "is_polar": false, "nearest_neighbours_Å": {"Al–Se": 2.4, "Mo–Se": 2.46}, "neighbours": {"Al": "4 Se at 2.40 Å [AlSe₄ tetrahedron]", "Mo": "6 Se (3 at 2.46 and 3 at 2.77 Å) and 3 Mo at 2.88 Å [MoSe₆ octahedron, uneven bonds, angles 74 to 106°]", "Se1": "1 Al at 2.40 Å and 3 Mo at 2.77 Å", "Se2": "3 Mo at 2.46 Å"}, "lowest_mixture_of_other_formulas": [{"formula": "MoSe2", "space_group": "R3m", "share_of_atoms": 0.785, "formation_energy_eV_per_atom": -0.749, "structure_is_from": "the Materials Project"}, {"formula": "Al2Se3", "space_group": "Cc", "share_of_atoms": 0.154, "formation_energy_eV_per_atom": -1.006, "structure_is_from": "the Materials Project"}, {"formula": "Mo3Al", "space_group": "Pm-3n", "share_of_atoms": 0.061, "formation_energy_eV_per_atom": -0.257, "structure_is_from": "the Materials Project"}], "energy_above_that_mixture_meV_per_atom": 8}, "structure": {"cell": {"a": 10.252}, "sites": [["Al", "4a", 0, 0, 0], ["Mo", "16e", 0.4007, 0.4007, 0.4007], ["Se", "16e", 0.1353, 0.1353, 0.1353], ["Se", "16e", 0.6351, 0.6351, 0.6351]], "relaxed_in": "r²SCAN", "before_relaxation": {"source": "a calculated one, made by putting other elements into a structure from the Materials Project or the Crystallography Open Database and relaxing it with the learned potential PET-OMat", "space_group": "F-43m", "cell": {"a": 10.255}, "sites": [["Al", "4a", 0, 0, 0], ["Mo", "16e", 0.4008, 0.4008, 0.4008], ["Se", "16e", 0.1362, 0.1362, 0.1362], ["Se", "16e", 0.6362, 0.6362, 0.6362]]}}, "notes_on_the_results": {"notes": ["Through its 4 Se, Al shares corners with 12 Mo. Through its 6 Se, Mo shares edges with 6 Mo, and corners with 3 Al.", "The relaxed crystal is itself among the listed phases, one built by analogy.", "The magnetic order is undecided, since the lowest states are too close to rank with confidence.", "A distortion to a lower symmetry strains the crystal by up to 0.9% and shifts atoms by up to 0.05 Å, which is averaged out in the structure that is given. Before that averaging, half of Mo has 6 Se at 2.46 to 2.80 Å and half has 6 Se (2 at 2.45, 1 at 2.46 and 3 at 2.76 Å).", "The band gap is indirect, from X to Γ. Both edges of the gap belong to the minority spin. The least direct gap within one spin lies at X.", "In r²SCAN, a gap as narrow as this crystal's is often half the real one, or less."]}, "run_times": {"relaxation_and_ground_state": ["The learned potential PET-MAD, first guess at the structure, which DFT may not use (13 atoms): 15 s on 4 vCPUs (AMD EPYC).", "r²SCAN single point, 25 runs: from 10 s (13 atoms, 5×5×5 k-mesh, light settings) to 4.1 min (26 atoms, 24 k-points, spin-polarised, light settings) on 4 vCPUs, summing to 18 min.", "r²SCAN single point, 3 runs (26 atoms, 64 k-points, spin-polarised, light settings): 8 to 24 s each on 16 vCPUs, summing to 46 s.", "r²SCAN relaxation, 2 runs (13 atoms, spin-polarised, 5 steps): 27 s (5×5×5 k-mesh) and 2.6 min (72 k-points) on 4 vCPUs (Intel Xeon).", "r²SCAN relaxation, 4 runs (spin-polarised): from 21 s (13 atoms, 144 k-points, 2 steps) to 82 s (13 atoms, 144 k-points, 8 steps) on 16 vCPUs, summing to 3.2 min.", "r²SCAN relaxation (13 atoms, 6×6×6 k-mesh, spin-polarised, 2 steps): 4 s on one H100 GPU.", "r²SCAN single point (26 atoms, 32 k-points, spin-polarised, light settings): 1.8 min on 4 vCPUs (AMD EPYC 9R45).", "r²SCAN single point with band energies, 2 runs (13 atoms, 144 k-points, spin-polarised): 2.1 min (bands at 24 k-points) and 2.2 min (bands at 96 k-points) on 4 vCPUs (Intel Xeon).", "Together these used 2.9 vCPU-hours and 4 s of an H100."]}}